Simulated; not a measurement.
{"formula": "Re4O9Cl8", "space_group": "P-1", "property": "electric field gradients and quadrupole couplings", "method": {"name": "r²SCAN+rVV10", "program": "dft", "known_error": "In our tests on 74 crystals, 83 quadrupole couplings of various elements lay typically 10% from the measured ones, and within 25% four times in five, though small ones can be far off."}, "notes": ["The gradients are for atoms at rest. Vzz is the tensor's principal value of largest size. A coupling is the size of eQVzz/h, for the isotope's tabulated quadrupole moment Q (Stone, IAEA, INDC(NDS)-0833, 2021). A site's number counts its element's sites in the structure's order. The gradients are calculated with harder PAW data than usual, which can change the gradients at elements other than Re by about a tenth.", "Spin–orbit coupling is left out, which can move the gradients at and beside Re. In our tests it moved some heavy elements' by next to nothing, and Bi's in Bi₂Se₃ by over half."], "caution": "Some of these results are doubtful; see the notes after them.", "values": {"sites": {"Re1": {"Vzz_1e21_V_per_m2": 6.98, "asymmetry": 0.46, "Vzz_axis": "at 39° to its shortest bond (to O)", "isotope": "187Re", "quadrupole_coupling_size_MHz": 327, "highest_NQR_line_MHz": 94.6}, "Re2": {"Vzz_1e21_V_per_m2": 45.9, "asymmetry": 0.49, "Vzz_axis": "towards a neighbouring O", "isotope": "187Re", "quadrupole_coupling_size_MHz": 2155, "highest_NQR_line_MHz": 620}, "O1": {"Vzz_1e21_V_per_m2": -7.03, "asymmetry": 0.4, "isotope": "17O", "quadrupole_coupling_size_MHz": 4.35, "highest_NQR_line_MHz": 1.27}, "O2": {"Vzz_1e21_V_per_m2": 4.59, "asymmetry": 0.98, "isotope": "17O", "quadrupole_coupling_size_MHz": 2.84, "highest_NQR_line_MHz": 0.754}, "O3": {"Vzz_1e21_V_per_m2": -4.26, "asymmetry": 0.95, "isotope": "17O", "quadrupole_coupling_size_MHz": 2.64, "highest_NQR_line_MHz": 0.703}, "O4": {"Vzz_1e21_V_per_m2": -3.93, "asymmetry": 0.99, "isotope": "17O", "quadrupole_coupling_size_MHz": 2.43, "highest_NQR_line_MHz": 0.644}, "O5": {"Vzz_1e21_V_per_m2": -3.74, "asymmetry": 0.2, "isotope": "17O", "quadrupole_coupling_size_MHz": 2.32, "highest_NQR_line_MHz": 0.69}, "Cl1": {"Vzz_1e21_V_per_m2": 20.6, "asymmetry": 0.48, "isotope": "35Cl", "quadrupole_coupling_size_MHz": 40.6, "highest_NQR_line_MHz": 21.1}, "Cl2": {"Vzz_1e21_V_per_m2": 17.0, "asymmetry": 0.41, "isotope": "35Cl", "quadrupole_coupling_size_MHz": 33.5, "highest_NQR_line_MHz": 17.2}, "Cl3": {"Vzz_1e21_V_per_m2": 17.2, "asymmetry": 0.1, "isotope": "35Cl", "quadrupole_coupling_size_MHz": 33.9, "highest_NQR_line_MHz": 17.0}, "Cl4": {"Vzz_1e21_V_per_m2": 20.4, "asymmetry": 0.39, "isotope": "35Cl", "quadrupole_coupling_size_MHz": 40.3, "highest_NQR_line_MHz": 20.7}}}, "structure": {"cell": {"a": 5.892, "b": 6.015, "c": 12.574, "alpha": 76.68, "beta": 88.55, "gamma": 84.24}, "sites": [["Re", "2i", 0.1291, 0.6702, 0.3506], ["Re", "2i", 0.1521, 0.8961, 0.8886], ["O", "1a", 0, 0, 0], ["O", "2i", 0.1028, 0.7992, 0.2137], ["O", "2i", 0.1294, 0.4017, 0.598], ["O", "2i", 0.3086, 0.4289, 0.3638], ["O", "2i", 0.3319, 0.6879, 0.9582], ["Cl", "2i", 0.1581, 0.2934, 0.1334], ["Cl", "2i", 0.2514, 0.856, 0.7138], ["Cl", "2i", 0.2741, 0.901, 0.4375], ["Cl", "2i", 0.3701, 0.2027, 0.855]], "relaxed_in": "r²SCAN+rVV10", "starting_structure": "a calculated one from the Materials Project"}, "ground_state": {"method": "r²SCAN+rVV10", "program": "dft", "energy_above_hull_meV_per_atom": 15, "magnetic_order": "none"}, "notes_on_the_results": {"notes": ["By Löwdin's projections, Re1's d orbitals hold 4.68 electrons, and dxy + dx²−y² − (dxz + dyz)/2 − dz² is −0.02, with z along the axis of Vzz; Re2's d orbitals hold 4.92 electrons, and dxy + dx²−y² − (dxz + dyz)/2 − dz² is +0.52, with z along the axis of Vzz. These counts move charge from anions to cations, so they compare only between sites with like neighbours, and to about 0.03 electron. A positive imbalance makes Vzz more positive, but uneven p orbitals, which aren't counted, often outweigh it.", "Where the asymmetry is near 1, Vzz's sign and axis say little.", "The remaining notes are on the crystal's structure and ground state.", "In our tests on crystals of molecules, so narrow a gap in r²SCAN+rVV10 was typically 25 to 40% narrower than HSE06's."]}, "run_times": {"this_property": ["r²SCAN+rVV10 single point with electric field gradients (21 atoms, 96 k-points, 800 eV cutoff): 67 s on 16 vCPUs (AMD EPYC).", "r²SCAN+rVV10 single point (21 atoms, 96 k-points): 33 s on 16 vCPUs (AMD EPYC).", "Together these used 27 vCPU-minutes."]}}